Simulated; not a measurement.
{"formula": "C16H13NO7Zn", "space_group": "P-1", "property": "relaxed structure and formation energy", "method": {"name": "r²SCAN+rVV10", "program": "dft", "known_error": "On molecular and organic crystals with hydrogen in our tests, none with a Hubbard U, it put 14 formation energies 0.1 eV per atom below their measured enthalpies, and made volumes 5% too small, on average. Its competing phases and elements may have used any of our builds. Put on one zero, their energies agreed within 0.13 meV per atom in nine of ten, but about one magnetic run in fifty ended in another state."}, "notes": ["DFT took every step of the relaxation. No distortion of lower symmetry was looked for, except any that an order of spins or orbitals brings, so the crystal may be unstable against one.", "The hull is built from a list of measured and predicted phases of these elements, in the same method. Most of those were relaxed by a learned potential and then loosely by DFT, which in a few left the potential's cell as it was.", "The formation energy leaves out zero-point energy, which matters with so much hydrogen.", "An organic compound can lie far above the hull and still keep, since its bonds change only over high barriers.", "The groups are judged by their atoms' distances, and leave out bonds to metals.", "A label such as H1 counts that element's sites, in the structure's order.", "The formation energy is relative to N₂ molecules, H₂ molecules, hcp Zn, graphite and O₂ molecules.", "Our list of phases has no other structure of this formula, so none was compared.", "The gap in r²SCAN+rVV10 is typically 20 to 30% too narrow, by our tests."], "structure": {"cell": {"a": 7.724, "b": 9.699, "c": 10.425, "alpha": 98.03, "beta": 94.03, "gamma": 113.55}, "sites": [["N", "2i", 0.1599, 0.3942, 0.1984], ["H", "2i", 0.0442, 0.5294, 0.3059], ["H", "2i", 0.0649, 0.1054, 0.8999], ["H", "2i", 0.1113, 0.8792, 0.2775], ["H", "2i", 0.1614, 0.1133, 0.7731], ["H", "2i", 0.1494, 0.6035, 0.1705], ["H", "2i", 0.1582, 0.4379, 0.5354], ["H", "2i", 0.2793, 0.9564, 0.0592], ["H", "2i", 0.2633, 0.4444, 0.8806], ["H", "2i", 0.3322, 0.9756, 0.3381], ["H", "2i", 0.3218, 0.2081, 0.2555], ["H", "2i", 0.4091, 0.6799, 0.2969], ["H", "2i", 0.4497, 0.1089, 0.8753], ["H", "2i", 0.4552, 0.3586, 0.9666], ["Zn", "2i", 0.1654, 0.8898, 0.5266], ["C", "2i", 0.0517, 0.2555, 0.1174], ["C", "2i", 0.0647, 0.4984, 0.2047], ["C", "2i", 0.1186, 0.5935, 0.8839], ["C", "2i", 0.1249, 0.7362, 0.934], ["C", "2i", 0.244, 0.1996, 0.5644], ["C", "2i", 0.2783, 0.8461, 0.0209], ["C", "2i", 0.2679, 0.5558, 0.9195], ["C", "2i", 0.296, 0.4721, 0.5925], ["C", "2i", 0.3421, 0.4373, 0.2656], ["C", "2i", 0.3409, 0.7429, 0.6142], ["C", "2i", 0.3634, 0.3638, 0.6169], ["C", "2i", 0.4098, 0.328, 0.2897], ["C", "2i", 0.4238, 0.6659, 0.0052], ["C", "2i", 0.4289, 0.809, 0.0561], ["C", "2i", 0.4101, 0.626, 0.6411], ["C", "2i", 0.4574, 0.5921, 0.312], ["O", "2i", 0.0843, 0.153, 0.8225], ["O", "2i", 0.1114, 0.1625, 0.4716], ["O", "2i", 0.0975, 0.1481, 0.0916], ["O", "2i", 0.1658, 0.6969, 0.5667], ["O", "2i", 0.2157, 0.8842, 0.3423], ["O", "2i", 0.2842, 0.1027, 0.6169], ["O", "2i", 0.4499, 0.8827, 0.635]], "relaxed_in": "r²SCAN+rVV10", "before_relaxation": {"source": "a measured one from the Crystallography Open Database", "space_group": "P-1", "cell": {"a": 7.9, "b": 9.719, "c": 10.884, "alpha": 97.92, "beta": 95.92, "gamma": 113.06}, "sites": [["N", "2i", 0.1642, 0.3949, 0.1964], ["H", "2i", 0.0442, 0.5174, 0.2914], ["H", "2i", 0.0746, 0.1117, 0.8888], ["H", "2i", 0.1194, 0.8948, 0.2987], ["H", "2i", 0.1322, 0.0764, 0.777], ["H", "2i", 0.1357, 0.591, 0.1807], ["H", "2i", 0.1839, 0.4506, 0.5464], ["H", "2i", 0.2624, 0.9331, 0.0601], ["H", "2i", 0.2655, 0.4692, 0.8811], ["H", "2i", 0.3137, 0.9646, 0.342], ["H", "2i", 0.3317, 0.2239, 0.2589], ["H", "2i", 0.4194, 0.6645, 0.2963], ["H", "2i", 0.482, 0.1215, 0.8874], ["H", "2i", 0.4815, 0.3503, 0.9752], ["Zn", "2i", 0.1682, 0.8936, 0.5233], ["C", "2i", 0.0637, 0.2628, 0.111], ["C", "2i", 0.0659, 0.4957, 0.2062], ["C", "2i", 0.1139, 0.5954, 0.8828], ["C", "2i", 0.1143, 0.7328, 0.9371], ["C", "2i", 0.2439, 0.2044, 0.5656], ["C", "2i", 0.264, 0.8412, 0.0241], ["C", "2i", 0.2648, 0.5619, 0.9159], ["C", "2i", 0.3016, 0.4786, 0.5934], ["C", "2i", 0.3442, 0.4369, 0.2655], ["C", "2i", 0.3512, 0.7514, 0.6161], ["C", "2i", 0.3652, 0.3686, 0.6167], ["C", "2i", 0.408, 0.3265, 0.2896], ["C", "2i", 0.4151, 0.67, 0.0021], ["C", "2i", 0.4148, 0.8077, 0.0551], ["C", "2i", 0.4169, 0.6318, 0.6416], ["C", "2i", 0.4597, 0.5897, 0.3124], ["O", "2i", 0.0791, 0.1271, 0.8139], ["O", "2i", 0.1035, 0.1697, 0.4826], ["O", "2i", 0.117, 0.163, 0.0784], ["O", "2i", 0.1838, 0.7088, 0.5644], ["O", "2i", 0.2108, 0.8884, 0.3463], ["O", "2i", 0.2911, 0.1073, 0.6082], ["O", "2i", 0.4566, 0.8879, 0.6441]]}}, "values": {"formation_energy_eV_per_atom": -0.456, "energy_above_hull_meV_per_atom": 160, "cohesive_energy_eV_per_atom": 5.2, "band_gap_eV": 2.86, "gap_is_direct": false, "least_direct_gap_eV": 2.93, "density_g_per_cm3": 1.88, "volume_Å3_per_atom": 9.24, "magnetic_order": "none", "covalent_groups_of_non_metals_per_formula_unit": {"C16H9NO5": 1, "H2O": 2}, "dimensions_of_bonding": 1, "is_polar": false, "nearest_neighbours_Å": {"H–O": 0.97, "H–C": 1.08, "C–O": 1.23, "C–C": 1.38, "N–C": 1.38, "Zn–O": 1.95}, "neighbours": {"N": "3 C (1 at 1.38, 1 at 1.40 and 1 at 1.47 Å)", "H1, H5, H6, H7, H8, H10, H11, H12 and H13": "1 C at 1.08 to 1.10 Å", "H2 and H4": "1 O at 0.97 to 0.98 Å, facing 1 O at 1.95 to 1.96 Å (O–H···O 144 to 149°)", "H3 and H9": "1 O at 0.99 to 1.00 Å, facing 1 O at 1.67 Å (O–H···O 165 to 171°)", "Zn": "5 O (4 at 1.95 to 1.99 and 1 at 2.43 Å) [distorted ZnO₅ square pyramid]", "C1": "1 O at 1.23 Å, 1 N at 1.38 Å and 1 C at 1.47 Å", "C2": "2 H at 1.09 and 1.10 Å (108° apart), 1 N at 1.47 Å and 1 C at 1.49 Å (N–C–C 103°)", "C3, C4, C11 and C15": "3 C at 1.38 to 1.49 Å", "C5 and C10": "2 O at 1.25 to 1.28 Å (120 to 124° apart) and 1 C at 1.48 Å", "C6, C7, C8, C12, C13, C14 and C16": "1 H at 1.08 to 1.09 Å and 2 C at 1.38 to 1.40 Å (C–C–C 117 to 122°)", "C9": "2 C at 1.40 Å and 1 N at 1.40 Å", "O1": "2 H at 0.97 and 0.98 Å (107° apart)", "O2, O4 and O6": "1 C at 1.26 to 1.28 Å and 1 Zn at 1.95 to 1.99 Å (C–O–Zn 100 to 131°)", "O3": "1 C at 1.23 Å", "O5": "2 H at 0.99 and 1.00 Å (109° apart) and 1 Zn at 1.98 Å", "O7": "1 C at 1.25 Å and 1 Zn at 2.43 Å (C–O–Zn 80°)"}, "shortest_distances_of_other_pairs_Å": {"Zn–C": 2.54, "Zn–Zn": 3.99}, "lowest_mixture_of_other_formulas": [{"formula": "C", "share_of_atoms": 0.408}, {"formula": "H2O", "space_group": "R-3", "share_of_atoms": 0.316, "formation_energy_eV_per_atom": -1.067, "structure_is_from": "the Materials Project"}, {"formula": "(NH4)2CO3·H2O", "space_group": "Pnma", "share_of_atoms": 0.224, "formation_energy_eV_per_atom": -0.855, "structure_is_from": "OQMD"}, {"formula": "ZnO", "space_group": "P6_3mc", "share_of_atoms": 0.053, "formation_energy_eV_per_atom": -1.665, "structure_is_from": "the Materials Project"}], "energy_above_that_mixture_meV_per_atom": 160}, "measured": ["Measured at an unlisted temperature: a = 7.900 Å, b = 9.719 Å, c = 10.884 Å, α = 97.92°, β = 95.92° and γ = 113.06° (Ye et al., CrystEngComm, 2015; COD 7223010). The relaxed volume is 6.4% smaller. In the measured cell, the relaxed fractional coordinates put every atom but H within 0.25 Å of its measured place, and every H within 0.36 Å. A measured place of H is often rough, above all where it was found with X-rays, which hardly see H and put it too near the atom that it is bonded to."], "notes_on_the_results": {"notes": ["Its volume ends 6% smaller than in the measured structure from which it began. The calculation leaves out thermal and zero-point expansion.", "The strongest bonds, judged by their lengths, form chains and separate H₂O groups, and the shortest contact between those is H–O at 1.67 Å. Between atoms other than H it is O–O at 2.63 Å.", "Started from a learned potential's guess instead, DFT ends with 48 of the 76 atoms over 0.15 Å from the places that are given, by up to 0.87 Å for O, in a cell that is strained by up to 3%. That is 68 meV higher for all 76 atoms together, though on another k-mesh.", "No moments survive from a start with parallel spins.", "The band gap is indirect, from the zone-boundary point k = (0.5, 0, −0.5) to a point near k = (0.23, −0.14, 0.04). The least direct gap lies at the zone-boundary point k = (0.5, 0, 0). Here k is in the reciprocal axes of the conventional cell."]}, "run_times": {"relaxation_and_ground_state": ["The learned potential PET-MAD, first guess at the structure, which DFT may not use (76 atoms): 50 s on 4 vCPUs (Intel Xeon).", "r²SCAN+rVV10 single point, 2 runs (76 atoms, spin-polarised): 14 s (12 k-points) and 20 s (18 k-points) on 16 vCPUs (AMD EPYC).", "r²SCAN+rVV10 relaxation, 7 runs (76 atoms): from 13 s (18 k-points, 2 steps) to 43 s (18 k-points, 12 steps) on 16 vCPUs (AMD EPYC), summing to 3.6 min.", "r²SCAN+rVV10 single point with band energies, 3 runs (76 atoms, 18 k-points): from 17 s (bands at 15 k-points) to 40 s (bands at 66 k-points) on 16 vCPUs (AMD EPYC), summing to 83 s.", "Together these used 92 vCPU-minutes."]}}